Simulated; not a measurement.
{"formula": "TbRhO3", "space_group": "Pnma", "property": "phonon spectrum", "method": {"name": "harmonic phonons by finite displacements in r²SCAN", "program": "Our DFT code for the forces and phonopy 4.13 for the interpolation, with our own scripts for the force constants and sums", "known_error": "In our tests of r²SCAN on insulators without moments, the highest optical frequency at Γ, without any longitudinal shift, was typically 1.3% from the measured one (91 crystals) and the entropy at 298 K 1.2% (62), with nine in ten within about 6 and 4%, but one soft polar mode was 30% too low."}, "notes": ["The force constants are from frozen waves at 8 distinct wavevectors, on a superlattice that is at least 10 Å across.", "The LO–TO splitting is from Born charges and ε∞ found by perturbation theory in our DFT code with r²SCAN.", "The optical frequencies at Γ are without the shift of the longitudinal modes.", "The sums over the modes are given whether or not the crystal survives to each temperature, and leave out anharmonicity and thermal expansion.", "The sums also lack the part of the 4f electrons that are held in the core.", "An instability between the calculated wavevectors could be missed, as could a weak one to a uniform strain.", "The Debye temperature is that of a Debye spectrum with the same mean frequency, and can lie far from the usual one, which rests on the sound waves.", "The dispersion's lines are in the reciprocal axes of the conventional cell, and run from Γ up to the wave that doubles the primitive cell. A point with * is interpolated, which is least sure for the lowest branches, and can make a real mode imaginary. At ζ = 0 the longitudinal modes have their shift for that direction.", "Wavevectors q are in the reciprocal axes of the conventional cell.", "Our tests of these vibrations against measurement had no crystal with a partly filled 4f shell in the core.", "The remaining notes are on the crystal's structure and ground state.", "Tb is calculated as trivalent, with its 4f electrons held in the core, so their moment and levels are left out. Its PAW file is pslibrary's, regenerated with an added f projector that was set by agreement with VASP.", "Tb's filled 4f level can really lie above the anions' bands, and narrow the gap greatly.", "In our tests on compounds of Rh, Ir, Pd, Pt or Au with oxygen or a halogen, the gap in r²SCAN was typically 30 to 50% narrower than HSE06's, which may itself be too wide."], "structure": {"cell": {"a": 5.774, "b": 7.596, "c": 5.228}, "sites": [["Tb", "4c", 0.0844, 0.25, 0.4696], ["Rh", "4a", 0, 0, 0], ["O", "4c", 0.4519, 0.25, 0.6298], ["O", "8d", 0.191, 0.5599, 0.6772]], "relaxed_in": "r²SCAN", "starting_structure": "a measured one from the Crystallography Open Database"}, "values": {"has_imaginary_modes": false, "highest_frequency_cm-1": 648, "optical_frequencies_at_gamma_cm-1": [68, 99, 106, 114, 116, 125, 133, 138, 143, 148, 153, 162, 167, 174, 176, 227, 232, 247, 250, 252, 257, 257, 258, 271, 274, 274, 282, 317, 322, 350, 394, 425, 435, 450, 457, 477, 491, 492, 497, 507, 511, 528, 533, 536, 546, 553, 554, 575, 580, 583, 583, 585, 589, 593, 595, 616, 623], "highest_longitudinal_frequency_at_gamma_cm-1": 648, "frequencies_at_zone_boundary_cm-1": {"q = (0, 1/2, 0)": [51, 51, 67, 67, 101, 101, 109, 109, 122, 122, 141, 141, 158, 158, 170, 170, 200, 200, 218, 218, 232, 232, 250, 250, 261, 261, 268, 268, 298, 298, 315, 315, 393, 393, 423, 423, 441, 441, 485, 485, 506, 506, 517, 517, 520, 520, 530, 530, 562, 562, 574, 574, 588, 588, 589, 589, 608, 608, 632, 632], "q = (0, 0, 1/2)": [62, 62, 97, 97, 100, 100, 101, 101, 126, 126, 149, 149, 155, 155, 190, 190, 201, 201, 207, 207, 219, 219, 237, 237, 250, 250, 272, 272, 280, 280, 327, 327, 377, 377, 442, 442, 460, 460, 467, 467, 489, 489, 514, 514, 536, 536, 556, 556, 561, 561, 576, 576, 585, 585, 586, 586, 607, 607, 620, 620], "q = (1/2, 0, 0)": [74, 74, 88, 88, 108, 108, 117, 117, 129, 129, 135, 135, 144, 144, 197, 197, 199, 199, 205, 205, 221, 221, 230, 230, 244, 244, 270, 270, 287, 287, 334, 334, 365, 365, 443, 443, 454, 454, 492, 492, 496, 496, 515, 515, 522, 522, 556, 556, 558, 558, 572, 572, 574, 574, 586, 586, 618, 618, 622, 622], "q = (1/2, 1/2, 0)": [79, 79, 79, 79, 104, 104, 104, 104, 141, 141, 141, 141, 192, 192, 192, 192, 207, 207, 207, 207, 217, 217, 217, 217, 236, 236, 236, 236, 320, 320, 320, 320, 399, 399, 399, 399, 475, 475, 475, 475, 503, 503, 503, 503, 537, 537, 537, 537, 563, 563, 563, 563, 591, 591, 591, 591, 620, 620, 620, 620], "q = (1/2, 1/2, 1/2)": [83, 83, 83, 83, 97, 97, 97, 97, 145, 145, 145, 145, 164, 164, 164, 164, 196, 196, 196, 196, 214, 214, 214, 214, 245, 245, 245, 245, 332, 332, 332, 332, 397, 397, 397, 397, 462, 462, 462, 462, 504, 504, 504, 504, 542, 542, 542, 542, 567, 567, 567, 567, 592, 592, 592, 592, 615, 615, 615, 615], "q = (1/2, 0, 1/2)": [85, 85, 90, 90, 93, 93, 93, 93, 135, 135, 141, 141, 161, 161, 168, 168, 178, 178, 181, 181, 218, 218, 236, 236, 250, 250, 264, 264, 300, 300, 354, 354, 370, 370, 440, 440, 445, 445, 468, 468, 508, 508, 510, 510, 526, 526, 552, 552, 560, 560, 578, 578, 585, 585, 589, 589, 607, 607, 618, 618], "q = (0, 1/2, 1/2)": [86, 86, 94, 94, 109, 109, 116, 116, 119, 119, 124, 124, 194, 194, 198, 198, 199, 199, 200, 200, 217, 217, 221, 221, 237, 237, 250, 250, 303, 303, 324, 324, 391, 391, 420, 420, 461, 461, 472, 472, 494, 494, 507, 507, 541, 541, 544, 544, 562, 562, 583, 583, 585, 585, 586, 586, 616, 616, 616, 616]}, "dispersion_cm-1": {"(ζ, 0, 0)": {"ζ = 0": [0, 0, 0, 68, 99, 106, 115, 116, 125, 133, 138, 143, 148, 153, 162, 167, 174, 192, 227, 232, 247, 251, 252, 257, 257, 258, 271, 274, 274, 282, 322, 324, 350, 394, 433, 435, 450, 457, 477, 491, 492, 497, 507, 528, 533, 536, 537, 546, 554, 554, 575, 580, 583, 583, 585, 589, 593, 616, 623, 648], "ζ = 1/4*": [43, 51, 71, 89, 103, 106, 106, 115, 120, 135, 138, 147, 154, 159, 162, 167, 183, 187, 221, 227, 235, 239, 243, 245, 250, 259, 267, 277, 277, 282, 328, 330, 353, 384, 432, 435, 452, 475, 480, 491, 494, 495, 503, 526, 531, 535, 540, 546, 557, 557, 574, 574, 577, 583, 585, 587, 604, 617, 621, 640], "ζ = 1/2": [74, 74, 88, 88, 108, 108, 117, 117, 129, 129, 135, 135, 144, 144, 197, 197, 199, 199, 205, 205, 221, 221, 230, 230, 244, 244, 270, 270, 287, 287, 334, 334, 365, 365, 443, 443, 454, 454, 492, 492, 496, 496, 515, 515, 522, 522, 556, 556, 558, 558, 572, 572, 574, 574, 586, 586, 618, 618, 622, 622]}, "(0, ζ, 0)": {"ζ = 0": [0, 0, 0, 68, 99, 106, 114, 116, 125, 133, 138, 143, 153, 154, 167, 174, 176, 185, 227, 232, 250, 252, 256, 257, 257, 271, 274, 274, 278, 282, 317, 322, 350, 394, 425, 435, 450, 457, 477, 491, 492, 498, 507, 511, 528, 533, 536, 546, 553, 556, 575, 583, 583, 585, 589, 593, 595, 616, 623, 645], "ζ = 1/4*": [24, 34, 63, 70, 95, 96, 106, 121, 123, 132, 137, 141, 153, 161, 167, 175, 186, 189, 222, 227, 237, 248, 249, 258, 259, 260, 271, 274, 286, 294, 312, 323, 365, 401, 415, 437, 447, 448, 480, 489, 498, 504, 510, 510, 525, 528, 539, 542, 547, 561, 576, 582, 583, 587, 589, 592, 595, 616, 625, 641], "ζ = 1/2": [51, 51, 67, 67, 101, 101, 109, 109, 122, 122, 141, 141, 158, 158, 170, 170, 200, 200, 218, 218, 232, 232, 250, 250, 261, 261, 268, 268, 298, 298, 315, 315, 393, 393, 423, 423, 441, 441, 485, 485, 506, 506, 517, 517, 520, 520, 530, 530, 562, 562, 574, 574, 588, 588, 589, 589, 608, 608, 632, 632]}, "(0, 0, ζ)": {"ζ = 0": [0, 0, 0, 68, 99, 106, 114, 116, 125, 134, 138, 143, 148, 162, 167, 174, 176, 185, 227, 232, 247, 250, 256, 257, 257, 258, 274, 274, 278, 287, 317, 322, 350, 394, 425, 435, 450, 460, 477, 491, 492, 497, 507, 511, 532, 533, 536, 553, 554, 559, 575, 580, 583, 585, 589, 593, 595, 616, 623, 634], "ζ = 1/4*": [32, 57, 80, 85, 93, 94, 111, 119, 120, 124, 135, 149, 160, 165, 170, 177, 179, 191, 213, 232, 234, 242, 243, 247, 254, 257, 271, 273, 276, 292, 313, 330, 358, 389, 430, 437, 450, 455, 479, 490, 490, 501, 501, 512, 529, 540, 546, 552, 555, 565, 575, 578, 583, 587, 588, 588, 596, 618, 622, 627], "ζ = 1/2": [62, 62, 97, 97, 100, 100, 101, 101, 126, 126, 149, 149, 155, 155, 190, 190, 201, 201, 207, 207, 219, 219, 237, 237, 250, 250, 272, 272, 280, 280, 327, 327, 377, 377, 442, 442, 460, 460, 467, 467, 489, 489, 514, 514, 536, 536, 556, 556, 561, 561, 576, 576, 585, 585, 586, 586, 607, 607, 620, 620]}}, "density_of_states": {"bin_width_cm-1": 40, "percent_of_modes": [0, 3, 10, 8, 8, 10, 7, 4, 3, 3, 3, 5, 8, 8, 12, 6, 0]}, "mean_frequency_cm-1": 345, "mean_frequency_by_element_cm-1": {"Tb": 135, "Rh": 245, "O": 448}, "debye_temperature_of_the_mean_frequency_K": 661, "widest_gap_cm-1": 0, "zero_point_energy_meV_per_atom": 64.1, "vibrational_free_energy_meV_per_atom": {"50 K": 64, "100 K": 62, "200 K": 53, "298 K": 36, "600 K": -53, "1000 K": -227}, "vibrational_entropy_J_per_K_mol_atoms": {"50 K": 1.4, "100 K": 5.2, "200 K": 13.2, "298 K": 20.2, "600 K": 35.3, "1000 K": 47.5}, "isochoric_heat_capacity_J_per_K_mol_atoms": {"50 K": 3.2, "100 K": 8.2, "200 K": 15.4, "298 K": 19.3, "600 K": 23.2, "1000 K": 24.3}, "isochoric_specific_heat_at_298_K_J_per_g_K": 0.312, "mean_on_site_force_constant_N_per_m": {"Tb": 219, "Rh": 460, "O": 209}, "rms_displacement_along_one_axis_at_298_K_Å": {"Tb": 0.066, "Rh": 0.054, "O": 0.077}, "rms_displacement_along_one_axis_at_0_K_Å": {"Tb": 0.031, "Rh": 0.029, "O": 0.054}, "rms_displacement_by_axis_at_298_K_Å": {"Tb": {"a": 0.059, "b": 0.072, "c": 0.067}, "Rh": {"a": 0.051, "b": 0.054, "c": 0.055}, "O": {"a": 0.073, "b": 0.083, "c": 0.076}}}, "ground_state": {"method": "r²SCAN", "program": "our DFT code", "energy_above_hull_meV_per_atom": 0, "magnetic_order_without_4f_moments": "none"}, "notes_on_the_results": {"notes": ["The zone's boundary is listed only where a wave doubles the cell. The softest mode there has 56% of its kinetic energy on Tb, 29% on Rh and 15% on O, and moves the atoms mostly along c.", "The spectrum has no gap wider than 6 cm⁻¹."]}, "run_times": {"this_property": ["Our DFT code, r²SCAN single point (20 atoms, 128 k-points): 25 s on 4 vCPUs (AMD EPYC).", "Our DFT code, r²SCAN single point, 80 runs: from 15 s (20 atoms, 128 k-points) to 44 s (40 atoms, 64 k-points) on 16 vCPUs (AMD EPYC), summing to 42 min.", "Our DFT code, r²SCAN DFPT permittivity and Born charges with their ground state (20 atoms, 96 k-points, 384-point k-mesh for the field's response in a reduced basis): 3.9 min on 16 vCPUs (AMD EPYC).", "phonopy, phonon spectrum and thermal properties from given force constants (20 atoms): 5 s on 4 vCPUs (AMD EPYC).", "phonopy, phonon density of states from given force constants (20 atoms): 3 s on 4 vCPUs (AMD EPYC).", "phonopy, phonon dispersion from given force constants (20 atoms): 2 s on 4 vCPUs (AMD EPYC).", "Together these used 12 vCPU-hours."]}}